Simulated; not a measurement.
{"material": "P6/mmm NdGa₂(10-11) on Im-3m W(100)", "family": "joints between two conductors", "design": {"substrate": "W", "film": "NdGa2", "fit": 1}, "method": "One abrupt interface between two stoichiometric slabs in vacuum, at 0 K, with the film strained to the substrate. Indices are on the axes of each space group's standard setting. Each crystal was relaxed beforehand in r²SCAN+rVV10 in VASP. The learned potential PET-MAD ranked its faces and endings, and with D3 chose the arrangement, and but for magnetic metals and some other magnets set the film's thinning and inner displacements and each slab's far face, which DFT holds as they are. r²SCAN+rVV10 in our DFT code (PAW, 480 eV, dipole correction) relaxed up to 6 Å on each side of the interface, and the same atoms of each slab alone, for up to three pairs of endings. The values are those of the pair with the highest work of separation less the cost of its two cuts, which is the potential's less what the bare slabs gain in DFT.", "check_against_measurements": {"summary": "The works were compared with published values for 30 pairs. The 6 pairs of solid elements, whose values rest on estimated surface energies, were 0.27 J/m² off (root mean square), but the 24 of a metal on a carbide, nitride or boride, mostly measured as liquid drops and then raised by 28% (the median by which the solid metals' calculated surface energies exceed their liquids' measured surface tensions), were 1.3 J/m² too high on average, and their differences hardly beat predicting none (1.15 against 1.26 J/m²). The work functions of 41 faces, nearly all of elements, were 0.31 eV off, and 0.11 eV too low on average. Works between other compounds, and the distance, are unchecked. About a fifth of the library was added after this comparison: most of its magnets, ordered alloys and semimetals, every crystal of over 24 atoms, and those with Pr, Nd or a noble gas.", "properties": {"work of separation": {"bar": "missed, with an error in a change of 1.18 J/m², against a bar of 0.45 and 1.44 for predicting no change", "least_change_taken_as_resolved": "1.45 J/m²"}, "contact potential": {"bar": "missed, with an error in a change of 0.41 eV, against a bar of 0.30 and 0.82 for predicting no change", "least_change_taken_as_resolved": "0.45 eV"}}}, "warnings": ["The 4f electrons of Nd are held in the core, as for a trivalent atom, by pslibrary's PAW files with an added f projector that was set by agreement with VASP.", "Nothing tests how far the two crystals would react in time, or whether this interface could be grown. Other faces, endings or oxygen contents can give very different values."], "caution": "Some of these results are doubtful; see the notes after them.", "substrate": {"formula": "W", "space_group": "Im-3m", "lattice_lengths_A": [3.159, 3.159, 3.159], "face": "(100)", "cells_in_the_ending": 1, "outer_planes_before_relaxing": "W, W at 1.6 Å", "bare_work_function_eV": 4.42}, "film": {"formula": "NdGa2", "space_group": "P6/mmm", "lattice_lengths_A": [4.232, 4.232, 4.293], "face": "(10-11)", "cells_in_the_ending": 1, "outer_planes_before_relaxing": "Ga, Nd at 0.5 Å, Ga at 0.9 Å, Ga at 2.8 Å", "on_the_relaxed_bare_face": "each element's outermost atom lies at a depth of 0.0 Å for Ga and 0.3 Å for Nd", "note": "The lattice lengths are the unstrained crystal's, and the bare levels the strained film's.", "bare_work_function_eV": 3.94}, "fit": "4 cells of NdGa₂(10-11) on 10 of W(100), with [2-1-1-3] along [001], in 99.8 Å² and 140 atoms; the film is strained by +4.8% and −0.4% in the plane and −1.2% along its normal", "values": {"work_of_separation_J_per_m2": 3.47, "shortest_distance_across_A": 2.52, "contact_potential_eV": -0.49}, "standard_errors": {}, "definitions": {"work_of_separation_J_per_m2": "The energy to part the interface into two relaxed slabs, with the film still strained.", "shortest_distance_across_A": "The shortest distance between an atom of the substrate and one of the film.", "contact_potential_eV": "The film's work function less the substrate's, on the bare faces that join."}, "search": ["the learned potential PET-MAD, with D3's dispersion, relaxed 32 placings, and has a work of separation of 3.51 J/m² for this one", "NdGa₂ ends, before relaxing and in one cell of its face, in Ga, Nd at 0.5 Å, Ga at 0.9 Å, Ga at 2.8 Å", "the potential has no spin, and was given La in place of Nd"], "other_endings": [], "bonding": "shortest distance across 2.52 Å (Ga–W, the film's atom first); contacts within 1.17 times their covalent radii and 0.7 Å of both atoms' shortest: Ga–W 28.1 per nm² at 2.52–3.22 Å, Nd–W 11.0 per nm² at 2.81–3.75 Å", "structure": {"cell_A": [[6.318, 0.0, 0.0], [0.0, 15.794, 0.0], [0.0, 0.0, 38.4]], "symbols": "W W W W W W W W W W W W W W W W W W W W W W W W W W W W W W W W W W W W W W W W W W W W W W W W W W W W W W W W W W W W W W W W W W W W W W W W W W W W W W W W Ga Nd Ga Ga Nd Ga Ga Nd Ga Ga Nd Ga Ga Nd Ga Ga Nd Ga Ga Nd Ga Ga Nd Ga Ga Nd Ga Ga Nd Ga Ga Nd Ga Ga Nd Ga Ga Nd Ga Ga Nd Ga Ga Nd Ga Ga Nd Ga Ga Nd Ga Ga Nd Ga Ga Nd Ga Ga Nd Ga", "substrate_atoms": 80, "positions_from_the_learned_potential_A": [[1.59, 1.58, 6.82], [0.0, 3.16, 8.21], [1.58, 1.58, 9.86], [0.0, 3.16, 11.41], [1.58, 1.58, 12.98], [0.0, 3.16, 14.54], [1.55, 1.59, 16.08], [6.14, 0.18, 17.73], [1.59, 4.74, 6.82], [0.0, 6.32, 8.21], [1.58, 4.74, 9.86], [0.0, 6.32, 11.41], [1.58, 4.75, 12.99], [0.0, 6.32, 14.56], [1.59, 4.7, 16.11], [0.1, 2.92, 17.78], [1.59, 7.9, 6.82], [0.0, 9.48, 8.21], [1.58, 7.9, 9.86], [0.0, 9.48, 11.41], [1.58, 7.91, 13.02], [0.01, 9.48, 14.6], [1.58, 7.88, 16.22], [0.02, 6.21, 17.63], [1.59, 11.06, 6.82], [0.0, 12.64, 8.21], [1.58, 11.06, 9.86], [0.0, 12.64, 11.41], [1.58, 11.06, 13.04], [0.0, 12.63, 14.59], [1.6, 11.09, 16.28], [0.01, 9.44, 17.7], [1.59, 14.21, 6.82], [0.0, 0.0, 8.21], [1.58, 14.21, 9.86], [0.0, 15.79, 11.41], [1.57, 14.2, 13.01], [6.3, 15.79, 14.54], [1.55, 14.26, 16.17], [6.29, 12.75, 17.69], [4.74, 1.58, 6.82], [3.16, 3.16, 8.21], [4.74, 1.58, 9.86], [3.16, 3.16, 11.41], [4.74, 1.58, 12.98], [3.17, 3.16, 14.51], [4.72, 1.58, 16.08], [3.01, 0.12, 17.58], [4.74, 4.74, 6.82], [3.16, 6.32, 8.21], [4.74, 4.74, 9.86], [3.16, 6.32, 11.41], [4.74, 4.75, 13.0], [3.16, 6.33, 14.55], [4.78, 4.72, 16.16], [3.22, 3.15, 17.58], [4.74, 7.9, 6.82], [3.16, 9.48, 8.21], [4.74, 7.9, 9.86], [3.16, 9.48, 11.41], [4.74, 7.91, 13.02], [3.16, 9.49, 14.61], [4.73, 7.9, 16.2], [3.15, 6.21, 17.6], [4.74, 11.06, 6.82], [3.16, 12.64, 8.21], [4.74, 11.06, 9.86], [3.16, 12.64, 11.41], [4.74, 11.06, 13.04], [3.15, 12.63, 14.6], [4.74, 11.06, 16.24], [3.18, 9.47, 17.79], [4.74, 14.21, 6.82], [3.16, 0.0, 8.21], [4.74, 14.21, 9.86], [3.16, 15.79, 11.41], [4.73, 14.2, 13.01], [3.14, 15.79, 14.52], [4.72, 14.24, 16.17], [3.23, 12.84, 17.78], [3.87, 4.6, 31.58], [0.99, 3.4, 31.32], [4.1, 2.24, 30.9], [1.05, 5.63, 29.06], [4.19, 4.48, 28.43], [1.02, 3.37, 28.07], [2.51, 2.84, 26.14], [0.92, 5.65, 25.68], [4.07, 4.52, 25.22], [5.49, 4.03, 23.24], [2.28, 2.85, 22.9], [0.94, 5.57, 22.33], [1.61, 4.83, 19.2], [4.87, 4.39, 20.04], [2.16, 2.48, 19.76], [5.45, 8.55, 31.58], [2.56, 7.35, 31.32], [5.67, 6.19, 30.9], [2.63, 9.58, 29.06], [5.76, 8.43, 28.43], [2.6, 7.32, 28.07], [4.09, 6.78, 26.14], [2.5, 9.6, 25.68], [5.65, 8.47, 25.22], [0.83, 7.9, 23.29], [4.09, 6.86, 22.9], [2.56, 9.58, 22.63], [4.06, 9.31, 20.61], [1.38, 7.77, 20.06], [4.7, 7.53, 19.15], [0.71, 12.5, 31.58], [4.14, 11.3, 31.32], [0.94, 10.14, 30.9], [4.2, 13.53, 29.06], [1.03, 12.38, 28.43], [4.18, 11.27, 28.07], [5.67, 10.73, 26.14], [4.08, 13.55, 25.68], [0.91, 12.42, 25.22], [2.33, 11.94, 23.24], [5.57, 10.78, 22.92], [4.1, 13.51, 22.46], [5.21, 13.28, 20.14], [1.76, 11.46, 20.08], [4.86, 11.06, 19.15], [2.29, 0.66, 31.58], [5.72, 15.25, 31.32], [2.52, 14.09, 30.9], [5.78, 1.68, 29.06], [2.61, 0.54, 28.43], [5.76, 15.21, 28.07], [0.93, 14.68, 26.14], [5.66, 1.7, 25.68], [2.49, 0.57, 25.22], [3.94, 0.04, 23.35], [0.76, 14.68, 22.75], [5.58, 1.69, 22.49], [0.27, 1.14, 20.23], [3.78, 0.13, 20.29], [1.41, 14.39, 19.2]], "relaxed_positions_A": [[1.59, 1.58, 6.82], [0.0, 3.16, 8.21], [1.58, 1.58, 9.86], [0.0, 3.16, 11.41], [1.57, 1.58, 12.99], [0.01, 3.15, 14.55], [1.56, 1.58, 16.12], [6.07, 0.06, 17.76], [1.59, 4.74, 6.82], [0.0, 6.32, 8.21], [1.58, 4.74, 9.86], [0.0, 6.32, 11.41], [1.58, 4.74, 13.0], [-0.0, 6.32, 14.56], [1.58, 4.69, 16.14], [0.1, 2.92, 17.76], [1.59, 7.9, 6.82], [0.0, 9.48, 8.21], [1.58, 7.9, 9.86], [0.0, 9.48, 11.41], [1.58, 7.9, 13.02], [0.0, 9.48, 14.6], [1.57, 7.89, 16.21], [0.01, 6.23, 17.61], [1.59, 11.06, 6.82], [0.0, 12.64, 8.21], [1.58, 11.06, 9.86], [0.0, 12.64, 11.41], [1.58, 11.05, 13.03], [0.01, 12.63, 14.57], [1.59, 11.07, 16.24], [-0.03, 9.47, 17.72], [1.59, 14.21, 6.82], [0.0, 0.0, 8.21], [1.58, 14.21, 9.86], [0.0, 15.79, 11.41], [1.58, 14.2, 13.0], [6.3, 15.79, 14.55], [1.56, 14.25, 16.15], [6.32, 12.73, 17.63], [4.74, 1.58, 6.82], [3.16, 3.16, 8.21], [4.74, 1.58, 9.86], [3.16, 3.16, 11.41], [4.74, 1.58, 12.98], [3.16, 3.16, 14.53], [4.74, 1.57, 16.1], [3.15, 0.06, 17.57], [4.74, 4.74, 6.82], [3.16, 6.32, 8.21], [4.74, 4.74, 9.86], [3.16, 6.32, 11.41], [4.74, 4.74, 13.0], [3.16, 6.33, 14.55], [4.76, 4.71, 16.15], [3.22, 3.12, 17.61], [4.74, 7.9, 6.82], [3.16, 9.48, 8.21], [4.74, 7.9, 9.86], [3.16, 9.48, 11.41], [4.74, 7.9, 13.02], [3.16, 9.48, 14.6], [4.73, 7.9, 16.19], [3.15, 6.23, 17.58], [4.74, 11.06, 6.82], [3.16, 12.64, 8.21], [4.74, 11.06, 9.86], [3.16, 12.64, 11.41], [4.74, 11.05, 13.03], [3.16, 12.62, 14.58], [4.73, 11.05, 16.21], [3.19, 9.48, 17.76], [4.74, 14.21, 6.82], [3.16, 0.0, 8.21], [4.74, 14.21, 9.86], [3.16, 15.79, 11.41], [4.73, 14.2, 12.99], [3.15, 15.79, 14.52], [4.72, 14.22, 16.11], [3.2, 12.8, 17.69], [3.82, 4.64, 31.41], [0.94, 3.44, 31.14], [4.05, 2.28, 30.73], [1.0, 5.67, 28.88], [4.14, 4.52, 28.25], [0.97, 3.41, 27.9], [2.46, 2.87, 25.97], [0.87, 5.69, 25.51], [4.03, 4.56, 25.05], [5.54, 4.09, 23.17], [2.25, 2.88, 22.83], [0.96, 5.61, 22.19], [1.59, 4.88, 19.17], [4.86, 4.43, 19.98], [2.06, 2.6, 19.78], [5.4, 8.59, 31.41], [2.52, 7.39, 31.14], [5.63, 6.23, 30.73], [2.58, 9.62, 28.88], [5.72, 8.47, 28.25], [2.55, 7.36, 27.9], [4.04, 6.82, 25.97], [2.45, 9.64, 25.51], [5.61, 8.51, 25.05], [0.83, 7.91, 23.18], [4.0, 6.92, 22.78], [2.45, 9.62, 22.47], [4.08, 9.38, 20.55], [1.45, 7.8, 19.96], [4.71, 7.55, 19.14], [0.66, 12.54, 31.41], [4.1, 11.34, 31.14], [0.89, 10.18, 30.73], [4.16, 13.57, 28.88], [0.98, 12.42, 28.25], [4.13, 11.3, 27.9], [5.62, 10.77, 25.97], [4.03, 13.59, 25.51], [0.87, 12.45, 25.05], [2.37, 11.96, 23.15], [5.51, 10.83, 22.82], [4.06, 13.57, 22.23], [5.31, 13.59, 19.92], [1.71, 11.4, 19.95], [4.82, 11.19, 19.14], [2.24, 0.69, 31.41], [5.68, 15.29, 31.14], [2.47, 14.13, 30.73], [5.74, 1.72, 28.88], [2.56, 0.57, 28.25], [5.71, 15.25, 27.9], [0.88, 14.72, 25.97], [5.61, 1.74, 25.51], [2.45, 0.61, 25.05], [3.99, 0.04, 23.28], [0.71, 14.74, 22.67], [5.49, 1.79, 22.34], [0.25, 1.11, 20.18], [3.68, 0.3, 20.32], [1.53, 14.34, 19.17]], "largest_force_eV_per_A": 0.037}, "notes_on_the_results": {"warnings": ["The joined cell has rearranged, moving an atom of Ga in NdGa₂ by 1.5 Å, and another search could end elsewhere.", "The crystals have begun to react or mix, and the values include that. These atoms have lost at least half of their shortest bonds to their own crystal, and are bonded to the other: 1 Ga of NdGa₂ (from Ga to W)."]}, "run_times": ["structure search with the learned potential PET-MAD and D3 (140 atoms): 177 s on 16 vCPUs (Intel Xeon).", "r²SCAN+rVV10 relaxation of a slab in our DFT code, 3 runs (60 to 140 atoms): 149 to 1,399 s each on 16 vCPUs (AMD EPYC).", "r²SCAN+rVV10 single point of a slab in our DFT code, 3 runs (60 to 140 atoms): 99 to 458 s each on 16 vCPUs (AMD EPYC, Intel Xeon)."]}